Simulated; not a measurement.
{"formula": "Sr3Ni4In4", "space_group": "I-43m", "property": "relaxed structure and formation energy", "method": {"name": "r²SCAN", "program": "dft", "known_error": "On alloys and other crystals with few anions or none in our tests, it missed measured formation enthalpies by 0.05 eV per atom and volumes by 1.5% on average. Its competing phases and elements may have used any of our builds. Put on one zero, their energies agreed within 0.13 meV per atom in nine of ten, but about one magnetic run in fifty ended in another state."}, "notes": ["A learned potential took the relaxation's first steps, and DFT finished it. No distortion of lower symmetry was looked for, except any that an order of spins or orbitals brings, so the crystal may be unstable against one.", "The hull is built from a list of measured and predicted phases of these elements, in the same method. Most of those were relaxed by a learned potential and then loosely by DFT, which in a few left the potential's cell as it was.", "In our tests the cohesive energies of 22 transition metals missed by 0.4 eV per atom on average, and a compound carries its elements' errors in proportion.", "The states at the Fermi level are averaged over about 0.1 eV.", "The formation energy is relative to fcc Sr (ferromagnetic in r²SCAN, unlike the real metal; the moments lower that metal by about 8 meV per Sr atom), ferromagnetic fcc Ni and tetragonal In.", "Our list of phases has no other structure of this formula, so none was compared."], "structure": {"cell": {"a": 7.915}, "sites": [["Sr", "6b", 0, 0.5, 0.5], ["Ni", "8c", 0.1117, 0.1117, 0.1117], ["In", "8c", 0.298, 0.298, 0.298]], "relaxed_in": "r²SCAN", "before_relaxation": {"source": "a calculated one, made by putting other elements into a structure from the Materials Project or the Crystallography Open Database and relaxing it with the learned potential PET-OMat", "space_group": "I-43m", "cell": {"a": 7.984}, "sites": [["Sr", "6b", 0, 0.5, 0.5], ["Ni", "8c", 0.1119, 0.1119, 0.1119], ["In", "8c", 0.2976, 0.2976, 0.2976]]}}, "values": {"formation_energy_eV_per_atom": -0.332, "energy_above_hull_meV_per_atom": 43, "cohesive_energy_eV_per_atom": 3.39, "band_gap_eV": 0.0, "states_at_fermi_level_per_eV_per_atom": 0.57, "unenhanced_sommerfeld_coefficient_mJ_per_K2_per_mol_of_atoms": 1.35, "density_g_per_cm3": 6.41, "volume_Å3_per_atom": 22.54, "magnetic_order": "none", "dimensions_of_bonding": 3, "is_polar": false, "nearest_neighbours_Å": {"Ni–Ni": 2.5, "Ni–In": 2.55, "Sr–In": 3.27}, "neighbours": {"Sr": "8 In (4 at 3.27 and 4 at 3.70 Å), 4 Ni at 3.32 Å and 4 Sr at 3.96 Å", "Ni": "3 Ni at 2.50 Å, 4 In (1 at 2.55 and 3 at 2.68 Å) and 3 Sr at 3.32 Å", "In": "4 Ni (1 at 2.55 and 3 at 2.68 Å) and 6 Sr (3 at 3.27 and 3 at 3.70 Å)"}, "lowest_mixture_of_other_formulas": [{"formula": "SrIn", "space_group": "Fdd2", "share_of_atoms": 0.364, "formation_energy_eV_per_atom": -0.564, "structure_is_from": "the Materials Project"}, {"formula": "Ni", "share_of_atoms": 0.364}, {"formula": "SrIn2", "space_group": "P6_3/mmc", "share_of_atoms": 0.273, "formation_energy_eV_per_atom": -0.621, "structure_is_from": "the Materials Project"}], "energy_above_that_mixture_meV_per_atom": 43}, "notes_on_the_results": {"notes": ["The relaxed crystal is itself among the listed phases, one from OQMD.", "No lower state came from starting with parallel or opposed spins."]}, "run_times": {"relaxation_and_ground_state": ["The learned potential PET-OMat, first guess at the structure, which DFT may not use (11 atoms): 6 s on 4 vCPUs (AMD EPYC).", "r²SCAN single point, 10 runs: from 13 s (11 atoms, 8×8×8 k-mesh) to 88 s (22 atoms, 108 k-points, spin-polarised, light settings) on 4 vCPUs, summing to 4.9 min.", "r²SCAN single point (22 atoms, 108 k-points, spin-polarised, light settings): 36 s on 16 vCPUs (AMD EPYC).", "r²SCAN relaxation (11 atoms, 6×6×6 k-mesh, 4 steps): 25 s on 4 vCPUs (Intel Xeon Platinum 8259CL).", "r²SCAN single point with band energies (11 atoms, 6×6×6 k-mesh, bands at 50 k-points): 19 s on 4 vCPUs (Intel Xeon 6975P-C).", "Together these used 33 vCPU-minutes."]}}